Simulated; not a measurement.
{"formula": "CaTiSiO5", "space_group": "C2/c", "property": "relaxed structure and ground state", "method": {"name": "r²SCAN+D4", "program": "dft", "in_general": "The crystal is relaxed with density functional theory in a plane-wave PAW code, using r²SCAN+D4, with spin. That is r²SCAN, a meta-GGA functional, with the D4 correction for dispersion forces. DFT starts from a learned potential's guess (PET-MAD or PET-OMat) where that lies near the starting structure, and from the starting structure too where the guess goes far. A few collinear magnetic orders are tried wherever a moment survives, and the relaxation keeps the starting symmetry unless such an order lowers it. All this is at 0 K, for perfectly ordered crystals, without zero-point energy, spin–orbit coupling or a Hubbard U. D4 adds an attraction between pairs of atoms, whose strength goes by their elements, their numbers of neighbours and their estimated charges, and a term for triples. For many elements the pairs' strength can change abruptly with the number of neighbours, which put steps of up to 40 meV per atom in the energies of their measured crystals as we scaled the cells. Such steps turned up with Be, Na, Mg, K, Ca, Cr, Mn, Fe, Co, Ni, Rb, Sr, Tc, Ru, Pd, In, Sn, Cs, Ba, Eu, Re, Os, Tl and Pb, though seldom with some of them. Smaller ones, of up to about 7 meV per atom, also turned up with some of the other elements, most often Mo and W."}, "notes": ["The dispersion term of r²SCAN+D4 can change abruptly with an atom's number of neighbours. As we scaled measured crystals' cells, this put steps of up to 25 meV per atom in the energies of some with Ca. We didn't check this crystal or its elements' references for such a step. One could make its cell and energy wrong."], "structure": {"cell": {"a": 6.549, "b": 8.682, "c": 7.014, "beta": 113.71}, "sites": [["Ca", "4e", 0, 0.3301, 0.25], ["Ti", "4a", 0, 0, 0], ["Si", "4e", 0, 0.6811, 0.25], ["O", "4e", 0, 0.0708, 0.25], ["O", "8f", 0.1023, 0.2123, 0.6172], ["O", "8f", 0.185, 0.4351, 0.9114]], "relaxed_in": "r²SCAN+D4", "starting_structure": "a calculated one from the Materials Project", "before_relaxation": {"space_group": "C2/c", "cell": {"a": 6.637, "b": 8.791, "c": 7.118, "beta": 113.81}, "sites": [["Ca", "4e", 0, 0.3293, 0.25], ["Ti", "4a", 0, 0, 0], ["Si", "4e", 0, 0.6809, 0.25], ["O", "4e", 0, 0.0692, 0.25], ["O", "8f", 0.1004, 0.2129, 0.6161], ["O", "8f", 0.1856, 0.4358, 0.9088]]}}, "values": {"volume_Å3_per_atom": 11.41, "density_g_per_cm3": 3.57, "formation_energy_eV_per_atom": -3.368, "band_gap_eV": 3.5, "least_direct_gap_eV": 3.6, "magnetic_order": "none"}, "measured": ["Measured at 298 K, in space group P2_1/c: a = 6.562 Å, b = 8.714 Å, c = 7.068 Å and β = 113.82° (Taylor and Brown, American Mineralogist 61, 435, 1976; COD 9000509). The relaxed volume is 1.2% smaller. The relaxed crystal is more symmetric than the measured one: its cell's shape differs by strains of up to 0.3%, and its atoms are displaced by up to 0.10 Å. The measured crystal has twice as many atoms in its primitive cell."], "notes_on_the_results": {"notes": ["Relaxed CaTiSiO₅: space group C2/c, 16 atoms in the primitive cell, 11.41 Å³ per atom, 3.57 g/cm³", "Neighbours: Ca has 9 O (7 at 2.25 to 2.60 and 2 at 3.20 Å) and 1 Si at 3.05 Å [2 more O at 3.57 Å]. Ti has 6 O (2 at 1.86, 2 at 1.98 and 2 at 2.02 Å) [TiO₆ octahedron]. Si has 4 O (2 at 1.63 and 2 at 1.64 Å) [SiO₄ tetrahedron, angles 104 to 113°]. O1 has 2 Ti at 1.86 Å (141° apart) and 1 Ca at 2.25 Å. O2 has 1 Si at 1.64 Å, 1 Ti at 2.02 Å (Si–O–Ti 127°) and 2 Ca at 2.42 and 2.60 Å. O3 has 1 Si at 1.63 Å, 1 Ti at 1.98 Å (Si–O–Ti 141°) and 2 Ca at 2.41 and 3.20 Å. The shortest Ti–Si distance is 3.28 Å, Ca–Ti 3.36 Å, Ti–Ti 3.51 Å, Si–Si 3.90 Å and Ca–Ca 3.96 Å.", "Formation energy: −3.368 eV per atom, from fcc Ca (space group Fm-3m), ω-Ti (space group P6/mmm; r²SCAN+D4 puts this form 18 meV per atom lower than hcp Ti), Si (space group Fd-3m) and O₂ molecules.", "Magnetism: no moments survive from a start with parallel spins.", "Band gap (r²SCAN+D4): 3.50 eV, indirect, from a point near k = (0.38, 0.04, −0.24) to Γ. The least direct gap is 3.60 eV, at a point near k = (0, 0.23, 0). Here k is in the reciprocal axes of the conventional cell."]}, "run_times": {"this_calculation": ["The learned potential PET-MAD, first guess at the structure, which DFT may not use (16 atoms): 13 s on 4 vCPUs (AMD EPYC).", "r²SCAN+D4 single point (16 atoms, 48 k-points, spin-polarised): 40 s on 4 vCPUs (Intel Xeon).", "r²SCAN+D4 single point (16 atoms, 245 k-points): 6 s on 16 vCPUs (AMD EPYC).", "r²SCAN+D4 relaxation (16 atoms, 48 k-points, 6 steps): 7 s on 16 vCPUs (AMD EPYC).", "r²SCAN+D4 single point with band energies (16 atoms, 48 k-points, bands at 109 k-points): 7 s on 16 vCPUs (AMD EPYC).", "r²SCAN+D4 single point with band energies, 2 runs (16 atoms, 48 k-points): 23 s (bands at 15 k-points) and 34 s (bands at 39 k-points) on 4 vCPUs (Intel Xeon).", "Together these used 13 vCPU-minutes."]}}